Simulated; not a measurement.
{"formula": "AgTiF6", "space_group": "C2/m", "property": "lattice thermal conductivity", "of": {"temperature_K": 300}, "method": {"name": "harmonic phonons by finite displacements in r²SCAN+rVV10", "program": "Our DFT code for the forces and phonopy 4.13 for the interpolation, with our own scripts for the force constants and sums", "known_error": "In our tests of r²SCAN, 11 of 136 crystals with a measured structure had an imaginary mode, and in 7 crystals whose lowest mode was at 20i to 73i cm⁻¹, VASP's lay within 9 cm⁻¹ of it."}, "notes": ["The remaining notes are on the crystal's structure and ground state.", "Without a U, the gap in r²SCAN+rVV10 of a compound with moments on an open d shell can be several times too narrow.", "r²SCAN+rVV10 can choose the wrong magnetic order, or give one to a crystal that really has none."], "caution": "Some of these results are doubtful; see the notes after them.", "structure": {"cell": {"a": 8.528, "b": 5.664, "c": 5.111, "beta": 117.34}, "sites": [["Ag", "2a", 0, 0, 0], ["Ti", "2d", 0, 0.5, 0.5], ["F", "4i", 0.2787, 0, 0.474], ["F", "8j", 0.0759, 0.2642, 0.795]], "relaxed_in": "r²SCAN+rVV10", "starting_structure": "a calculated one from the Alexandria database"}, "values": {"conductivity_W_per_m_K": null}, "ground_state": {"method": "r²SCAN+rVV10", "program": "our DFT code", "energy_above_hull_meV_per_atom": 13, "magnetic_order": "antiferromagnetic"}, "notes_on_the_results": {"notes": ["No conductivity was calculated, since the Boltzmann equation needs every phonon to be real.", "There are imaginary modes at 2 of the 6 wavevectors that were calculated. The lowest calculated mode is 48i cm⁻¹ at Γ. It has 100% of its kinetic energy on F. F moves furthest. So the crystal would distort at 0 K, unless zero-point motion prevents it. Heat can make such a structure stable, which harmonic phonons can't show.", "The remaining notes are on the crystal's structure and ground state.", "Another structure of this formula, a measured one (COD 1509334) in space group P-1, lies 13 meV per atom below the crystal."]}, "run_times": {"this_property": ["Our DFT code, r²SCAN+rVV10 single point, 69 runs (spin-polarised): from 16 s (16 atoms, 96 k-points) to 2.0 min (32 atoms, 48 k-points) on 16 vCPUs, summing to 66 min.", "Our DFT code, PBEsol+U single point, 4 runs (16 atoms, spin-polarised): from 12 s (24 k-points, light settings) to 34 s (48 k-points) on 4 vCPUs (Intel Xeon), summing to 1.7 min.", "Our DFT code, PBEsol+U single point (16 atoms, 192 k-points, spin-polarised): 14 s on 16 vCPUs (Intel Xeon).", "Our DFT code, PBEsol+U search for the lowest filling of the orbitals, 2 runs (16 atoms, 15 k-points, spin-polarised, light settings): 11 to 16 s each on 4 vCPUs (Intel Xeon).", "Our DFT code, PBEsol+U relaxation, 2 runs (16 atoms, 48 k-points, spin-polarised): 8 s (10 steps) and 11 s (2 steps) on 16 vCPUs.", "Our DFT code, PBEsol+U single point with band energies, 2 runs (16 atoms, 192 k-points, spin-polarised): 24 s (bands at 71 k-points) and 35 s (bands at 74 k-points) on 16 vCPUs (Intel Xeon).", "Our DFT code, PBEsol+U DFPT permittivity and Born charges with their ground state (16 atoms, 64 k-points, further k-points of its own for the field's response, spin-polarised): 88 s on 16 vCPUs (Intel Xeon).", "phonopy, phonon spectrum and thermal properties from given force constants (8 atoms): 4 s on 4 vCPUs (AMD EPYC).", "phonopy, phonon density of states from given force constants (8 atoms): 2 s on 4 vCPUs (AMD EPYC).", "Together these used 18 vCPU-hours."]}}